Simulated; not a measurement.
{"formula": "Na2MoF5", "space_group": "C2/c", "property": "magnetic ground state among collinear orders", "method": {"name": "r²SCAN+U (U = 2.7 eV on Mo)", "program": "dft", "known_error": "On oxides and halides with a U in our tests, it told rightly whether a magnet has a net moment or is an antiferromagnet in 158 of 184, missed measured ordered moments by 0.3 μB on average, and gave an order to 10 of 11 that really have none. Its competing phases and elements may have used any of our builds. Put on one zero, their energies agreed within 0.13 meV per atom in nine of ten, but about one magnetic run in fifty ended in another state."}, "notes": ["The moments are spins alone, and a site's is that within a sphere whose radius is about 0.4 of its atom's shortest bond. That holds only a third to three quarters of a 4d or 5d ion's spin.", "A label such as F1 counts that element's sites, in the structure's order.", "The gap in r²SCAN+U may be too narrow, but a U on Mo or W can also open a gap in a crystal that is really a metal."], "caution": "Some of these results are doubtful; see the notes after them.", "structure": {"cell": {"a": 11.608, "b": 5.635, "c": 7.592, "beta": 112.76}, "sites": [["Na", "8f", 0.1369, 0.4918, 0.2448], ["Mo", "4a", 0, 0, 0], ["F", "4e", 0, 0.8332, 0.25], ["F", "8f", 0.0709, 0.3182, 0.4552], ["F", "8f", 0.1738, 0.1405, 0.1415]], "relaxed_in": "r²SCAN+U (U = 2.7 eV on Mo)", "starting_structure": "a calculated one from the Alexandria database"}, "values": {"magnetic_order": "ferromagnetic", "kind_of_order_is_decided_in_this_method": false, "net_moment_μB_per_formula_unit": 3.0, "magnetisation_T": 0.31, "site_moments_μB": {"Mo": 1.72, "F1": 0.03, "F2": 0.04, "F3": 0.04}, "list_of_orders": [{"order": "parallel spins", "energy_meV_per_magnetic_atom": 0}, {"order": "spins opposed in none of the Mo–Mo pairs at 3.80 Å, none at 5.63 Å, all at 6.24 Å and all at 6.45 Å", "energy_meV_per_magnetic_atom": 0.0}, {"order": "spins opposed in none of the Mo–Mo pairs at 3.80 Å, all at 5.63 Å, half at 6.24 Å and half at 6.45 Å", "energy_meV_per_magnetic_atom": 0.1}, {"order": "spins opposed in half of the Mo–Mo pairs at 3.80 Å, none at 5.63 Å, half at 6.24 Å and none at 6.45 Å", "energy_meV_per_magnetic_atom": 0.9}, {"order": "spins opposed in all of the Mo–Mo pairs at 3.80 Å, none at 5.63 Å, all at 6.24 Å and none at 6.45 Å", "energy_meV_per_magnetic_atom": 1.7}]}, "ground_state": {"method": "r²SCAN+U", "program": "dft", "energy_above_hull_meV_per_atom": 11}, "notes_on_the_results": {"notes": ["By their coarse meshes of k-points, the list's energies can be several meV off.", "The magnetic order is undecided, since the lowest states are too close to rank with confidence. One of them has opposed spins and no net moment, and the values are for another.", "This is the lowest state found from nine collinear starts. The list's distances and energies, per Mo, are from rougher runs with fewer k-points, on the structure relaxed from parallel spins. With the full k-points, and relaxed only where that promised a gain, the best other state lies within 0.1 meV per Mo of it. In the rougher runs, an opposed order at +1.7 meV per Mo has a gap in r²SCAN+U that is 0.34 eV wider than parallel spins'. The list leaves out further states, from +0.9 up."]}}